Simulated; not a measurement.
{"formula": "Th2Mn12P7", "space_group": "P-6", "property": "magnetic ground state among collinear orders", "method": {"name": "r²SCAN", "program": "dft", "known_error": "On metals of V to Ni other than oxides and halides in our tests, it told rightly whether a magnet has a net moment or is an antiferromagnet in 82 of 96, made strong magnets' net moments 14% too large on average, and gave moments to 13 of 22 that have no magnetic order. Its competing phases and elements may have used one too. Put on one zero, their energies agreed within 0.13 meV per atom in nine of ten, but about one magnetic run in fifty ended in another state."}, "notes": ["The moments are spins alone, and a site's is that within a sphere whose radius is about 0.4 of its atom's shortest bond.", "A label such as Th1 counts that element's sites, in the structure's order.", "The values with spin–orbit coupling rest on a further run, with no atom moved and the spins started along c. All the others leave it out.", "Plain r²SCAN's moments in the antiferromagnetic metals that we tested were about right where the measured ones are large, but 1 to 2 μB too high where those are about 2 μB or less. Plain r²SCAN also gives moments, small or large, to many metals that have no magnetic order.", "r²SCAN's large moments on Mn made several metals' volumes over 5% too large in our tests."], "caution": "Some of these results are doubtful; see the notes after them.", "values": {"magnetic_order": "antiferromagnetic", "kind_of_order_is_decided_in_this_method": true, "net_moment_μB_per_formula_unit": 0.0, "site_moments_μB": {"Th1": [0.05, -0.05], "Mn1": [3.07, -3.07], "Mn2": [2.86, -2.86, 2.83, -2.83, 2.77, -2.77], "Mn3": [2.8, -2.8, 2.72, -2.72], "Mn4": [3.77, -3.77, 3.72, -3.72, 3.69, -3.69], "P1": [0.05, -0.05]}, "with_spin_orbit": {"sizes_of_spin_moments_μB": {"Mn": {"from": 2.71, "to": 3.77}}}, "without_it_on_the_same_k_points": {"sizes_of_spin_moments_μB": {"Mn": {"from": 2.72, "to": 3.77}}}, "list_of_orders": [{"order": "the ground state's order (spins opposed in all of the Mn1–Mn2 pairs at 2.69 Å, none of the Mn2–Mn3 pairs at 2.69 Å, 1/3 of the Mn1–Mn3 pairs at 2.73 Å and all of the Mn3–Mn4 pairs at 2.79 Å)", "energy_meV_per_magnetic_atom": -151}, {"order": "spins opposed in all of the Mn1–Mn2 pairs at 2.69 Å, none of the Mn2–Mn3 pairs at 2.69 Å, all of the Mn1–Mn3 pairs at 2.73 Å and all of the Mn3–Mn4 pairs at 2.79 Å", "energy_meV_per_magnetic_atom": -124}, {"order": "spins opposed in all of the Mn1–Mn2 pairs at 2.69 Å, all of the Mn2–Mn3 pairs at 2.69 Å, none of the Mn1–Mn3 pairs at 2.73 Å and none of the Mn3–Mn4 pairs at 2.79 Å", "energy_meV_per_magnetic_atom": -91}, {"order": "parallel spins", "energy_meV_per_magnetic_atom": 0}]}, "structure": {"cell": {"a": 9.726, "c": 3.732}, "sites": [["Th", "1a", 0, 0, 0], ["Th", "1d", "1/3", "2/3", 0.5], ["Mn", "3j", 0.0978, 0.3822, 0], ["Mn", "3j", 0.3926, 0.216, 0], ["Mn", "3k", 0.0486, 0.7623, 0.5], ["Mn", "3k", 0.5393, 0.1077, 0.5], ["P", "1e", "2/3", "1/3", 0], ["P", "3j", 0.0768, 0.6206, 0], ["P", "3k", 0.2548, 0.0442, 0.5]], "relaxed_in": "r²SCAN", "starting_structure": "a calculated one from the Materials Project"}, "ground_state": {"method": "r²SCAN", "program": "dft", "energy_above_hull_meV_per_atom": 7}, "notes_on_the_results": {"notes": ["By their coarse meshes of k-points, the list's energies can be several meV off.", "Spins are opposed in all of the Mn1–Mn2 pairs at 2.69 Å and in none of the Mn2–Mn3 pairs at 2.69 Å.", "This is the lowest state found from 94 collinear starts. The list's distances and energies, per Mn, are from rougher runs with fewer k-points, on one structure close to the final one. With the two compared states relaxed and with the full k-points, this state lies 123 meV per Mn below parallel spins. The list leaves out further states, from −89 up.", "By our own fit to the orders' energies, the couplings compete. So a non-collinear order, which this search leaves out, is likely to be lower.", "In its magnetic order, a distortion strains the crystal by up to 0.3% and shifts atoms by up to 0.05 Å, which is averaged out in the structure that is given."]}}